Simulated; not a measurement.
{"title": "A matched pair for the selective deposition of Mo: Mo(NtBu)₂(NMe₂)₂, with Hacac as the inhibitor, on Mo(110) and on SiO₂", "precursor": "Mo(NtBu)₂(NMe₂)₂ [bis(tert-butylimido)bis(dimethylamido)molybdenum]", "inhibitor": "Hacac [acetylacetone (enol)]", "co-reactant": "H₂ [hydrogen]", "series": ["Selective deposition: each precursor, after Hacac [acetylacetone (enol)], on two surfaces. The first is bare Mo(110), and the second is amorphous SiO₂ with 4.1 OH per nm²", "Selective deposition: Mo(NtBu)₂(NMe₂)₂ [bis(tert-butylimido)bis(dimethylamido)molybdenum], after each inhibitor, on two surfaces. The first is bare Mo(110), and the second is amorphous SiO₂ with 4.1 OH per nm²"], "method": "Plane-wave PAW DFT, on periodic slabs. Learned potentials quenched any glass and proposed the poses and paths, and r²SCAN+rVV10 refined the lowest, so it gives the structures, bond lengths and charges. The other functionals' energies are single points on those structures, with hybrids only where the slab has a gap. A lower pose or path may exist, and only a few sorts of first reaction were searched. On a layer those were up to three sorts at what is left of the surface, and one attack on the inhibitor.", "known_errors": "Such calculations failed our test of whether they predict a measured selectivity. A kinetic rule, which we fixed beforehand, turned their energies into a call of growth on one surface, on the other, or with no selectivity. It was right for 22 of 50 published cases (44%), where always saying “no selectivity” is right for 25. Of the 25 selective cases it got 6 and had 3 backwards, and it called 9 of the other 25 selective. Where all the functionals agreed it was right for 19 of 38. On 24 further cases it got 11, as does that same guess. This tests the slabs, the energies and that rule together, and says nothing of any one energy's accuracy. The simpler comparisons of rates that are given here weren't tested themselves, and neither they nor the methods' agreement should be read as a forecast of whether or where a film grows. Each surface is one small, ideal patch, which is taken to stay as it is. A rate is that of the most reactive site that was found, however scarce, so a face with few such sites can seem as reactive as one with many. Steps, grain boundaries, dirt, later reactions, the precursor's decomposition in the gas and the growth of nuclei are left out, so a ratio of first steps' rates isn't a film's selectivity. This method's transition states missed our check against measurements: r²SCAN+rVV10 put 18 of 19, mostly of small molecules on silicon and metals, lower against the gas than experiments do, and was off by 0.38 eV on average (76% of their mean size, or 3.7 decades in a rate at 250 °C), and rev-vdW-DF2 by 0.30 eV (59%). A second check judged r²SCAN+rVV10's mean errors by pass marks that we fixed beforehand. Its measurements are mostly of small molecules, and its desorptions mostly of weakly bound ones, near 200 K. The 55 free-energy barriers to desorption from metals were 22% off, mostly too high, which passes, but is no better than guessing one value for all (rev-vdW-DF2 was 30% off, mostly too low, and misses). Without Au and Ag r²SCAN+rVV10's error is 32%, which would miss. The 31 on bare oxides and graphite were 18% off, which passes (rev-vdW-DF2 was 29% off, and misses). The 20 prefactors of desorption were 1.5 decades off, mostly too high, which only just passes, but is no better than guessing one value for all. The 16 free-energy barriers to a first reaction on metals were 26% off, mostly too low, which misses (rev-vdW-DF2 was 26% off, mostly too low, and misses). The 14 free-energy barriers to a layer's decomposition on metals were 51% off, mostly too high, which misses, and is no better than guessing one value for all (rev-vdW-DF2 was 50% off, and misses). The worst was four times too high, in a perfect layer that left its fragments no free site, and 3 more layers gave no value. The 10 chances that a precursor reacts at a collision were 4.2 decades off, too high in 8, which misses, and is no better than guessing one value for all (rev-vdW-DF2 was 4.0 decades off, too high in 8, and misses). About half of those references are our estimates from the dose that saturates a face, whereas the calculation is for its best site. The 12 chances that H₂ or CH₄ reacts at a collision with a metal were 1.6 decades off, too high in 12, which passes (rev-vdW-DF2 was 1.0 decades off, too high in 10, and passes). The 43 full layers' densities were 27% off, which misses. On metals the outcome was right for 42 of 43 molecules that react on heating, and 18 of 27 that leave whole, which misses. Another 5 of its slowest cases hadn't ended. No rate was checked for a precursor of Mo, Ru or Hf, on a native oxide, or for any precursor on a layer. The SiO₂ slab isn't in its lowest form. The values here count from the slab as it was prepared, unless they say otherwise.", "definitions": "Energies are electronic ones, in eV, with no zero-point term. A binding energy, a top and a reaction energy count from the surface and the molecule apart, and are negative where they lie lower. A reaction's top is its highest saddle, or what stands in for one, and its products may lie higher still. Its barrier is that top above the whole molecule's bound state, as it's given. No barrier was searched between that state and the gas or a path's start, so the desorption barrier is taken as the binding's size. A reaction's values are those of the site where its path was followed, and its product may lie lower at another. A table of the fastest reaction's rates takes each method's own fastest at each temperature. But on a layer each reaction's way in from the gas was followed too, and gives the top where it's the harder step. A layer's loss counts from the intact layer, with any co-reactant apart. It's that of one of the better-held molecules, so a weaker one may go sooner, and the last ones later. A method that has no value for it is given r²SCAN+rVV10's in the fates. Those and the uptakes are a freshly dosed layer's, before any co-reactant. A star marks what is bound to the surface, and ·H a molecule or ligand that has taken up a hydrogen.", "rates": {"about": "Rates are by transition-state theory, from each named method's energies on r²SCAN+rVV10's structures, with a value for each temperature. The spread is the range of the methods' logarithms. rev-vdW-DF2 and optB88-vdW are close kin, so their agreement shows little. Gases are ideal, with their translation, rigid rotation, symmetry number and spin. Calculated vibrations are r²SCAN+rVV10's harmonic ones, of the whole molecule and of the surface's light atoms that it engages. A small imaginary one counts as real, and any under 50 cm⁻¹ is raised to that. Estimated vibrations come from a rule of ours, which turns a gas's rigid motions into soft vibrations and is fitted to calculated ones, so their prefactors are only typical ones. On 919 calculated states, most of them outside that fit, it misses the free energy's thermal part by 12% on average (about 13-fold in a rate at 280 °C), and by far more with bulky ligands, so it's shifted to match a like calculated state where there is one. For a bulky precursor that is bonded or reacting on an insulator's layer, that shift instead comes from fits of ours to how tightly its structure is held, made on about 4,000 calculated states. With each face left out in turn, they miss those states' thermal part by 5% on average (about threefold in a rate at 250 °C). They're less sure in the most crowded states, and at a top that is no saddle. On a conductor's layer the same fits are used, and are less sure, since they were made on insulators. They're corrected there by half of their mean miss on the clean face, for that precursor or else for others. Every site is taken to cover 0.2 nm², to match the calculated one, to ignore its neighbours and to trap each molecule that strikes it while it's empty. Desorption follows from that by detailed balance. “At once” marks a constant over kT/h, about 10¹³ s⁻¹, where this theory fails and no spread is given. A reaction's rate is how fast an unreacted site is converted for good, if that were its only reaction. A product can fall back until its by-product leaves, or until a further step uses it up, which is assumed to take a second. Only the time that a site spends unreacted is counted, so a rate can exceed that step's. A reaction with no barrier, whose product lies below the bound molecule, is taken straight from the gas, with no wait as that molecule, so its rate is an upper limit. A layer's group that leaves as a molecule counts as lost only once it's in the gas. An H atom that splits off an arriving molecule on a metal is assumed not to return. The rate includes the wait for a molecule, so it can't exceed the collisions, and methods that all reach that limit may still differ on the barrier. Tunnelling, other conformers and a weakly bound molecule's free gliding are left out, so the spread isn't the whole error. These are single steps on an ideal face, and not rates of growth.", "celsius": [150, 250, 350], "pressures_Pa": {"precursor": 10, "inhibitor": 100, "co-reactant": 100}}, "surfaces": {"Mo(110)": {"is": "bare Mo(110)", "work_function_eV": {"r²SCAN+rVV10": 4.75}}, "SiO₂": {"is": "amorphous SiO₂ with 4.1 OH per nm²", "note": "This is one patch of 1.5 nm² of one glass, whose sites differ from each other and from other patches'. It has strained small rings, and hollows about 5 Å deep.", "slab's_band_edges_from_the_vacuum_eV": {"r²SCAN+rVV10": {"highest_filled": -8.15, "lowest_empty": -1.93}, "HSE06-D3(BJ)": {"highest_filled": -9.09, "lowest_empty": -1.75}}}}, "precursor_on_the_clean_surfaces": {"Mo(110)": {"cell": "1.54 nm², 88 atoms before the gas, 3×3 k-points and 510 eV", "whole_molecule": {"held_by": "4 bonds between its N and the face's Mo and 4 bonds between its Mo and the face's Mo", "shortest_distances_Å": {"its N to the face's Mo": 1.97, "its Mo to the face's Mo": 2.65}, "its_most_stretched_bond": "Mo–N, by 18%", "bader_charge_of_the_bound_molecule_e": -1.7, "binding_energy_eV": {"r²SCAN+rVV10": -5.3, "rev-vdW-DF2": -4.66, "optB88-vdW": -4.65, "spread": "0.65 eV (12%)"}, "vibrations": "calculated", "desorption": {"log10_prefactor_per_second_at_250_C": 24.0, "log10_rate_constant_per_second": {"r²SCAN+rVV10": [-39.7, -27.5, -19.2], "rev-vdW-DF2": [-32.1, -21.3, -14.1], "optB88-vdW": [-31.9, -21.2, -14.0], "spread": [7.8, 6.3, 5.2]}}}, "fastest_reaction_by_r²SCAN+rVV10_at_250_C": {"equation": "Mo(NtBu)₂(NMe₂)₂ → Mo(NtBu)(NMe₂)₂* + NtBu*", "sort": "scission of its Mo–NtBu bond", "lengths_at_its_top_Å": {"Mo–N, parting": 3.67}, "bader_charge_of_the_gas's_atoms_at_its_end_e": -1.91, "reaction_energy_eV": {"r²SCAN+rVV10": -6.19, "rev-vdW-DF2": -5.48, "optB88-vdW": -5.5, "spread": "0.71 eV (11%)"}, "vibrations": "calculated", "log10_prefactor_per_second_at_250_C": 13.8}, "other_reactions": [{"equation": "Mo(NtBu)₂(NMe₂)₂ → Mo(NtBu)₂(NMe₂)* + NMe₂*", "doubts": ["Some of these results are doubtful; see the notes after them."], "r²SCAN+rVV10": {"reaction_energy_eV": -5.79}, "notes_on_the_results": {"doubts": ["Its reaction energy is that of a lower form of the product, to which no way was calculated."]}}, {"equation": "Mo(NtBu)₂(NMe₂)₂ → C₁₂H₂₉MoN₄* + H*, by C–H scission", "doubts": ["Some of these results are doubtful; see the notes after them."], "r²SCAN+rVV10": {"reaction_energy_eV": -6.25}, "notes_on_the_results": {"doubts": ["Another proposed path, which might be lower, came to nothing in DFT.", "Its reaction energy is that of a lower form of the product, to which no way was calculated."]}}]}, "SiO₂": {"whole_molecule": {"held_by": "2 hydrogen bonds between its N and the face's H", "shortest_distances_Å": {"its N to the face's H": 1.77}, "bader_charge_of_the_bound_molecule_e": 0.15, "binding_energy_eV": {"r²SCAN+rVV10": -1.36, "rev-vdW-DF2": -1.24, "optB88-vdW": -1.6, "HSE06-D3(BJ)": -1.43, "ωB97M-V": -1.3, "spread": "0.36 eV (26%)"}, "vibrations": "calculated", "desorption": {"log10_prefactor_per_second_at_250_C": 21.2, "log10_rate_constant_per_second": {"r²SCAN+rVV10": [6.0, 8.9, 10.9], "rev-vdW-DF2": [7.5, 10.1, 11.9], "optB88-vdW": [3.1, 6.6, 8.9], "HSE06-D3(BJ)": [5.2, 8.3, 10.3], "ωB97M-V": [6.7, 9.5, 11.4], "spread": [4.4, 3.5, 3.0]}}}, "fastest_reaction_by_r²SCAN+rVV10_at_250_C": {"equation": "O–H* + Mo(NtBu)₂(NMe₂)₂ → O–Mo(NtBu)₂(NMe₂)* + HNMe₂", "doubts": ["Some of these results are doubtful; see the notes after them."], "sort": "exchange of its NMe₂ with the face's O–H", "reaction_energy_with_the_by_product_in_the_gas_eV": {"r²SCAN+rVV10": -1.48, "rev-vdW-DF2": -1.34, "optB88-vdW": -1.65, "HSE06-D3(BJ)": -1.62, "ωB97M-V": -1.53, "spread": "0.31 eV (21%)"}, "desorption_barrier_of_the_by_product_eV": {"r²SCAN+rVV10": 0.76, "rev-vdW-DF2": 0.64, "optB88-vdW": 0.73, "HSE06-D3(BJ)": 0.6, "ωB97M-V": 0.75, "spread": "0.16 eV (21%)"}, "vibrations": "calculated", "notes_on_the_results": {"doubts": ["No barrier was found on the path to its product, so its rate is an upper limit."]}}, "other_reactions": [{"equation": "O–H* + Mo(NtBu)₂(NMe₂)₂ → O–Mo(NtBu)(NHtBu)(NMe₂)₂*", "doubts": ["Some of these results are doubtful; see the notes after them."], "r²SCAN+rVV10": {"reaction_energy_eV": -1.75}, "notes_on_the_results": {"doubts": ["At 250 °C its product mostly falls back.", "Another proposed path, which might be lower, came to nothing in DFT."]}}]}}, "inhibitor_on_the_clean_surfaces": {"Mo(110)": {"cell": "1.12 nm², 64 atoms before the gas, 3×3 k-points and 540 eV", "whole_molecule": {"held_by": "2 bonds between its O and the face's Mo and 6 bonds between its C and the face's Mo", "shortest_distances_Å": {"its O to the face's Mo": 2.04, "its C to the face's Mo": 2.22}, "its_most_stretched_bond": "C–O, by 10%", "bader_charge_of_the_bound_molecule_e": -1.25, "binding_energy_eV": {"r²SCAN+rVV10": -2.92, "rev-vdW-DF2": -2.55, "optB88-vdW": -2.43, "spread": "0.49 eV (17%)"}, "vibrations": "calculated", "desorption": {"log10_prefactor_per_second_at_250_C": 20.3, "log10_rate_constant_per_second": {"r²SCAN+rVV10": [-14.8, -8.1, -3.6], "rev-vdW-DF2": [-10.4, -4.5, -0.5], "optB88-vdW": [-9.0, -3.3, 0.4], "spread": [5.8, 4.8, 4.0]}}}, "fastest_reaction_by_r²SCAN+rVV10_at_250_C": {"equation": "Hacac → C₅H₇O₂* + H*, by C–H scission", "doubts": ["Some of these results are doubtful; see the notes after them."], "sort": "scission of one of its C–H bonds", "lengths_at_its_top_Å": {"C–H, parting": 1.49}, "bader_charge_of_the_gas's_atoms_at_its_end_e": -1.76, "vibrations": "calculated", "log10_prefactor_per_second_at_250_C": 13.2, "notes_on_the_results": {"doubts": ["Its reaction energy is that of a lower form of the product, to which no way was calculated."]}}, "other_reactions": [{"equation": "Hacac → acac* + H*, by O–H scission"}]}, "SiO₂": {"whole_molecule": {"held_by": "1 hydrogen bond between its O and the face's H", "shortest_distances_Å": {"its O to the face's H": 1.67}, "bader_charge_of_the_bound_molecule_e": 0.05, "binding_energy_eV": {"r²SCAN+rVV10": -1.15, "rev-vdW-DF2": -1.07, "optB88-vdW": -1.32, "HSE06-D3(BJ)": -1.18, "ωB97M-V": -1.15, "spread": "0.25 eV (22%)"}, "vibrations": "calculated", "desorption": {"log10_prefactor_per_second_at_250_C": 18.1, "log10_rate_constant_per_second": {"r²SCAN+rVV10": [5.5, 7.9, 9.5], "rev-vdW-DF2": [6.5, 8.7, 10.2], "optB88-vdW": [3.5, 6.3, 8.2], "HSE06-D3(BJ)": [5.1, 7.6, 9.3], "ωB97M-V": [5.5, 7.9, 9.6], "spread": [3.0, 2.4, 2.0]}}}, "fastest_reaction_by_r²SCAN+rVV10_at_250_C": {"equation": "OH* + Hacac → acac* + H₂O", "doubts": ["Some of these results are doubtful; see the notes after them."], "sort": "condensation of its O–H with the face's O–H group", "lengths_at_its_top_Å": {"O–H, parting": 1.37, "Si–O, parting": 1.82, "H–O, forming": 1.07, "Si–O, forming": 1.77}, "desorption_barrier_of_the_by_product_eV": {"r²SCAN+rVV10": 0.53, "rev-vdW-DF2": 0.36, "optB88-vdW": 0.45, "HSE06-D3(BJ)": 0.33, "ωB97M-V": 0.49, "spread": "0.20 eV (38%)"}, "vibrations": "calculated", "log10_prefactor_per_second_at_250_C": 11.8, "notes_on_the_results": {"doubts": ["A stretch of its way has no located saddle, and a higher one may lie there."]}}, "other_reactions": [{"equation": "Hacac → acac* + H*, by O–H scission, opening one of the face's Si–O bonds", "notes_on_the_results": {"doubts": ["At 250 °C its product mostly falls back."]}}]}}, "inhibitor_layers": {"Mo(110)": {"form": "a layer of C₅H₇O₂ from Hacac, held by C–Mo and O–Mo bonds (Hacac → C₅H₇O₂* + ½ H₂)", "height_Å": 4.3, "bonds_to_the_face": {"C–Mo": {"for_each_molecule": 4.0, "mean_Å": 2.37}, "O–Mo": {"for_each_molecule": 4.6, "mean_Å": 2.19}}, "share_of_the_face_hidden_from_above": 0.97, "widest_opening_from_above_Å": 0.9, "widest_opening_with_one_missing_Å": 2.8, "energy_of_adding_the_first_eV": {"r²SCAN+rVV10": -3.29, "rev-vdW-DF2": -3.01, "optB88-vdW": -2.99, "spread": "0.30 eV (9%)"}, "loss_by_H₂": {"equation": "C₅H₇O₂* + H₂ → Hacac + H*", "doubts": ["Some of these results are doubtful; see the notes after them."], "reaction_energy_with_the_by_product_in_the_gas_eV": {"r²SCAN+rVV10": 1.3, "rev-vdW-DF2": 1.06, "optB88-vdW": 1.21, "spread": "0.24 eV (18%)"}, "vibrations": "calculated", "log10_rate_per_molecule_per_second": {"r²SCAN+rVV10": [-5.8, -3.1, -1.9], "rev-vdW-DF2": [-5.5, -3.8, -2.6], "optB88-vdW": [-6.2, -4.4, -3.1], "spread": [0.7, 1.3, 1.2]}, "notes_on_the_results": {"doubts": ["The layer is crowded, in that its weakest molecule gains 2.1 eV less than a lone one in r²SCAN+rVV10. Any one molecule's loss can relieve that, so a fast loss may only thin the layer."]}}}, "SiO₂": {"doubts": ["Some of these results are doubtful; see the notes after them."], "molecules_in_the_cell": 1, "molecules_per_nm2": 0.7, "height_Å": 4.3, "bonds_to_the_face": {"O–Si": {"for_each_molecule": 2.0, "mean_Å": 1.82}}, "hydrogen_bonds": {"the face's O–H to its O": {"for_each_molecule": 1.0, "mean_Å": 1.97}}, "share_of_the_face_hidden_from_above": 0.24, "widest_opening_from_above_Å": 8.0, "face's_protons_left_in_the_cell": {"O–H": 7}, "energy_of_adding_the_first_eV": {"r²SCAN+rVV10": -1.19, "rev-vdW-DF2": -1.0, "optB88-vdW": -1.19, "HSE06-D3(BJ)": -1.16, "ωB97M-V": -1.25, "spread": "0.25 eV (21%)"}, "notes_on_the_results": {"doubts": ["By r²SCAN+rVV10 this form wouldn't be taken up in 100 s at 100 Pa and then stay for a second, between 100 and 300 °C, so the layer may not form.", "The layer that we call full hides 24% of the face, not counting the face's own groups, and has an opening 8.0 Å wide. One more molecule can be added, and only our criterion on its energy stops the layer there."]}}}, "precursor_on_a_full_layer": {"Mo(110)": {"cell": "1.54 nm², with 158 atoms in the slab and its layer, 2×2 k-points and a cutoff of 540 eV", "not_searched": ["The clean face's reaction Mo(NtBu)₂(NMe₂)₂ → C₁₂H₂₉MoN₄* + H*, by C–H scission wasn't searched here."], "whole_molecule": {"held_by": "no bond or hydrogen bond, going by distances", "shortest_distances_Å": {"its H to an inhibitor's H": 2.24}, "height_of_its_Mo_above_the_undisturbed_layer's_highest_heavy_atom_Å": 3.9, "bader_charge_of_the_bound_molecule_e": 0.0, "binding_energy_eV": {"r²SCAN+rVV10": -0.79, "rev-vdW-DF2": -0.64, "optB88-vdW": -0.99, "spread": "0.35 eV (44%)"}, "vibrations": "estimated", "desorption": {"log10_rate_constant_per_second": {"r²SCAN+rVV10": [11.7, "at once", "at once"], "rev-vdW-DF2": ["at once", "at once", "at once"], "optB88-vdW": [9.2, 11.3, 12.6]}}}}, "SiO₂": "It wasn't calculated, since this layer isn't shown to stay at any of these temperatures, by any of the methods."}, "precursor_on_a_layer_with_one_molecule_missing": {"Mo(110)": {"cell": "1.54 nm², with 144 atoms in the slab and its layer, 2×2 k-points and a cutoff of 540 eV", "not_searched": ["The clean face's reaction Mo(NtBu)₂(NMe₂)₂ → C₁₂H₂₉MoN₄* + H*, by C–H scission wasn't searched here."], "whole_molecule": {"held_by": "no bond or hydrogen bond, going by distances", "shortest_distances_Å": {"its H to the face's Mo": 2.93}, "height_of_its_Mo_above_the_undisturbed_layer's_highest_heavy_atom_Å": 3.1, "bader_charge_of_the_bound_molecule_e": -0.02, "binding_energy_eV": {"r²SCAN+rVV10": -0.96, "rev-vdW-DF2": -0.78, "optB88-vdW": -1.14, "spread": "0.36 eV (37%)"}, "vibrations": "estimated", "desorption": {"log10_prefactor_per_second_at_250_C": 19.7, "log10_rate_constant_per_second": {"r²SCAN+rVV10": [9.6, 11.5, 12.8], "rev-vdW-DF2": [11.7, "at once", "at once"], "optB88-vdW": [7.5, 9.9, 11.4], "spread": [4.2, null, null]}}}, "fastest_reaction_by_r²SCAN+rVV10_at_250_C": {"equation": "Mo(NtBu)₂(NMe₂)₂ → Mo(NtBu)₂(NMe₂)* + NMe₂*", "doubts": ["Some of these results are doubtful; see the notes after them."], "sort": "scission of its Mo–NMe₂ bond", "lengths_at_its_top_Å": {"Mo–N, parting": 2.74}, "reaction_energy_eV": {"r²SCAN+rVV10": -0.58, "rev-vdW-DF2": -0.22, "optB88-vdW": -0.55, "spread": "0.36 eV (62%)"}, "vibrations": "estimated", "log10_prefactor_per_second_at_250_C": 10.2, "notes_on_the_results": {"doubts": ["Its product has a MoC₁₀H₂₄N₃ with no bond to the face or the layer. Whether that would stay wasn't calculated."]}}}, "SiO₂": "It wasn't calculated, since this layer isn't shown to stay at any of these temperatures, by any of the methods."}, "comparison": {"about": "These are calculated steps on ideal slabs, and no forecast of whether or where a film grows, even where the methods agree. A rule that we built on such steps called 22 of 50 published cases of selective deposition rightly (44%), where always saying “no selectivity” gets 25. What follows comes from the same states as the rates above. The precursor's uptake is how often an empty site gains it for at least a second. Where the bound molecule stays that long, every collision is assumed to count, less any that a calculated saddle before that state turns back. Otherwise it's the collisions times the chance of its likeliest reaction that leaves its central atom there. It has a range where a product can fall back or carry that atom off, or where the whole molecule, if it ignored its neighbours, would fill most sites but leaves within a second, as the further step that uses that state up takes a second or no time. Where r²SCAN+rVV10 has a by-product leave within that second, its calculated exit is the further step, and gives no range. By our own criterion the inhibitor stays where a lone molecule takes the layer's form within 100 s at 100 Pa, and then can't return to the gas within a second. A form that loses an H to a metal, or an acidic one to a bare metallic nitride's N or a metal's adsorbed O (whose hop to the metal is assumed), stays instead unless it's over 0.2 eV uphill in free energy, with that H adsorbed or gone as H₂ at 0.1 Pa, and always where we lack the H's energy. The layer is then taken to be complete, unless heat removes one of its molecules, or takes one over the top of a scission on a metal (other than a β hydrogen's), within a second, which may only thin it, and the precursor then has no rate. Nor has it where a form that wouldn't last crosses such a top, or loses one of two fragments other than H, sooner than it returns to the gas. Otherwise, where no form stays the surface is taken to be clean, though a few molecules may still break there, and where only another form does, whose layer wasn't calculated, the precursor has no rate. A layer is full by our own cut-off on what a further molecule gains, and a missing molecule's site is as it was before the inhibitor came. Further bonds, cross-links and reactions of a molecule's leftover ligands are left out, and only a few sorts of loss were searched. A form that has given off a by-product is assumed not to return, though on a hydroxylated oxide it might, by taking a neighbouring OH's proton.", "the_inhibitor's_fate": {"Mo(110)": {"note": "These leave out its decomposition, which has no calculated rate.", "r²SCAN+rVV10": ["stays unless it decomposes", "stays unless it decomposes", "stays unless it decomposes"], "rev-vdW-DF2": ["stays unless it decomposes", "stays unless it decomposes", "stays unless it decomposes"], "optB88-vdW": ["stays unless it decomposes", "stays unless it decomposes", "stays unless it decomposes"]}, "SiO₂": {"r²SCAN+rVV10": ["reacts too slowly to stay", "doesn't stay", "doesn't stay"], "rev-vdW-DF2": ["reacts too slowly to stay", "doesn't stay", "doesn't stay"], "optB88-vdW": ["reacts too slowly to stay", "doesn't stay", "doesn't stay"], "HSE06-D3(BJ)": ["reacts too slowly to stay", "doesn't stay", "doesn't stay"], "ωB97M-V": ["reacts too slowly to stay", "reacts too slowly to stay", "doesn't stay"]}}, "log10_of_the_precursor's_uptake_on_Mo(110)_over_that_on_SiO₂": {"without the inhibitor": {"r²SCAN+rVV10": [0.0, 0.0, 0.0], "rev-vdW-DF2": [0.0, 0.0, 0.0], "optB88-vdW": [0.0, 0.0, 0.0], "spread": [0.0, 0.0, 0.0]}}, "at_250_C": {"the inhibitor": "By r²SCAN+rVV10, on Mo(110) the inhibitor stays unless it decomposes, and on SiO₂ it doesn't stay. On Mo(110) the layer's form comes from scission of its O–H bond, but a lone molecule mostly reacts by scission of one of its C–H bonds, from which no way to that form was calculated. On Mo(110) no rate is given for the layer's loss by heat. On SiO₂ the inhibitor would react in about 10^3.6 s, so a longer dose or a slightly lower barrier would leave some of it. The film's own surface is like Mo(110), so in this model further doses of the inhibitor would fare on the film as they do there.", "without the inhibitor": "By r²SCAN+rVV10, on Mo(110) the precursor binds by 5.3 eV and stays, and is assumed to be taken up at every collision, which is an upper limit, as any barrier on its way in is left out. On SiO₂ the precursor is taken up by reacting (O–H* + Mo(NtBu)₂(NMe₂)₂ → O–Mo(NtBu)₂(NMe₂)* + HNMe₂), at about 10^4 s⁻¹. On SiO₂ DFT didn't search for a barrier on the way to that path's start, so the rate may be too high. Its calculated uptake is within tenfold on the two by all 3 methods. It's over 1 s⁻¹ on both by all 3 methods."}}, "run_times": {"about": "Measured hours of all the calculations that this pair draws on, most of which other records share. A card is a GPU.", "programs": ["dft", "dft", "PET-MAD-S 1.6.0", "simple-dftd3 1.7"], "r²SCAN+rVV10": {"core_hours": 2493.11, "card_hours": 0.09}, "rev-vdW-DF2": {"core_hours": 208.19}, "optB88-vdW": {"core_hours": 235.48}, "HSE06-D3(BJ)": {"core_hours": 0.18, "card_hours": 0.1}, "ωB97M-V": {"core_hours": 0.54, "card_hours": 0.2}, "searches, and other runs": {"core_hours": 660.38, "card_hours": 0.28}}}